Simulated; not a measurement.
{"formula": "Fe3Al", "space_group": "P4/mmm", "property": "magnetic ground state among collinear orders", "method": {"name": "r²SCAN", "program": "dft", "known_error": "On metals of V to Ni other than oxides and halides in our tests, it told rightly whether a magnet has a net moment or is an antiferromagnet in 82 of 96, made strong magnets' net moments 14% too large on average, and gave moments to 13 of 22 that have no magnetic order. Its competing phases and elements may have used any of our builds. Put on one zero, their energies agreed within 0.13 meV per atom in nine of ten, but about one magnetic run in fifty ended in another state."}, "notes": ["The moments are spins alone, and a site's is that within a sphere whose radius is about 0.4 of its atom's shortest bond.", "A label such as Fe1 counts that element's sites, in the structure's order.", "Moments that are too large can reverse the polarisation's sign, as they do in iron.", "r²SCAN puts the magnetic metals Cr, Fe and Co too low in energy beside many of their compounds, so one that has been made can seem unstable, most of all where that element is among its competing phases.", "In our tests r²SCAN made most magnetic metals' net moments too large, a few by over half. A weak moment can be several times too large, and even a large one may not be real."], "caution": "Some of these results are doubtful; see the notes after them.", "structure": {"cell": {"a": 3.02, "c": 5.355}, "sites": [["Fe", "1a", 0, 0, 0], ["Fe", "2h", 0.5, 0.5, 0.2387], ["Al", "1b", 0, 0, 0.5]], "relaxed_in": "r²SCAN", "starting_structure": "a calculated one from the Alexandria database"}, "values": {"magnetic_order": "ferromagnetic", "kind_of_order_is_decided_in_this_method": true, "net_moment_μB_per_formula_unit": 7.43, "magnetisation_T": 1.77, "site_moments_μB": {"Fe1": 2.76, "Fe2": 2.58, "Al": -0.13}, "spin_polarisation_at_fermi_level_percent": -24, "list_of_orders": [{"order": "parallel spins", "energy_meV_per_magnetic_atom": 0}, {"order": "spins opposed in none of the Fe1–Fe2 pairs at 2.49 Å, all of the Fe2–Fe2 pairs at 2.79 Å and none of the Fe1–Fe1 pairs at 3.02 Å", "energy_meV_per_magnetic_atom": 40}, {"order": "spins opposed in 1/4 of the Fe1–Fe2 pairs at 2.49 Å, none of the Fe2–Fe2 pairs at 2.79 Å and half of the Fe1–Fe1 pairs at 3.02 Å", "energy_meV_per_magnetic_atom": 137}, {"order": "spins opposed in all of the Fe1–Fe2 pairs at 2.49 Å, none of the Fe2–Fe2 pairs at 2.79 Å and none of the Fe1–Fe1 pairs at 3.02 Å", "energy_meV_per_magnetic_atom": 522}]}, "measured": ["Measured on Fe3Al (Fm-3m): saturation magnetisation 1.1 T (293 K).", "Measured on Fe3Al (phase not stated): saturation magnetisation 1.4 T (13 wt% Al).", "Measured on Fe3Al (Fm-3m): saturation moment per atom 1.3 μB."], "ground_state": {"method": "r²SCAN", "program": "dft", "energy_above_hull_meV_per_atom": 49}, "notes_on_the_results": {"notes": ["By their coarse meshes of k-points, the list's energies can be several meV off.", "The polarisation is averaged over about 0.1 eV, and is negative since it favours the minority spin.", "The crystal lies 49 meV per atom above another structure of this formula, one from our own calculations in space group R-3m.", "This is the lowest state found from 15 collinear starts. The list's distances and energies, per Fe, are from rougher runs with fewer k-points, on the structure relaxed from parallel spins. With the two compared states relaxed and with the full k-points, the best other state lies 35 meV per Fe higher. The list leaves out further states, from +194 up."]}}